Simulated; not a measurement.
{"formula": "DyCuW2O8", "space_group": "P-1", "property": "dielectric response", "method": {"name": "r²SCAN perturbation theory, at 0 K", "program": "our DFT code", "known_error": "In our tests against measurements, in r²SCAN, electronic permittivities over 5, in transition metals' compounds, were typically 16% too high (12 crystals), and static ones under 20 in those compounds were 13% off (10, mostly measured at room temperature); in oxides with 4f in the core, three electronic ones were within 7% and four static ones under 30 were 1 to 22% off."}, "notes": ["In our tests on crystals that have gaps under 1.5 eV and no Pb or Bi, the electronic permittivity was up to 40% off.", "Our six compounds of Cu had electronic permittivities 15 to 38% too high.", "The indices and the reflectance, at normal incidence, hold well below the gap and above the vibrations, and the polarisability is by Clausius and Mossotti's relation. A single permittivity is a mean over directions, and the single index and the reflectance follow from the mean electronic permittivity. The principal indices are listed lowest first, and the birefringence is their spread.", "Tensors have x along a and y in the plane of a and b, and a Born tensor is that of the atom at its site's listed position, with a row for each direction of the field. An element's sites are numbered in the structure's order.", "The listed frequencies are harmonic, at Γ and transverse, with each degenerate set given once. Stability away from Γ wasn't calculated.", "The values leave out spin–orbit coupling.", "The remaining notes are on the crystal's structure and ground state.", "Dy is calculated as trivalent, with its 4f electrons held in the core, so their moment and levels are left out. Its PAW file is pslibrary's, regenerated with an added f projector that was set by agreement with VASP.", "r²SCAN binds monovalent Cu in oxides too weakly against divalent Cu and the metal, by about 0.1 eV for each Cu atom in our test against measurement. So it makes Cu₂O unstable against CuO and Cu, though the real one is stable.", "r²SCAN puts Cu's and Ag's filled d levels too high, so such a compound's gap is typically 0.8 to 1.5 eV too narrow, and can close.", "The ground state's values with spin–orbit coupling are our DFT code's without it, plus the changes that VASP finds in r²SCAN, since our DFT code can't add it with our PAW files that hold 4f electrons in the core."], "structure": {"cell": {"a": 5, "b": 6.012, "c": 6.029, "alpha": 109.62, "beta": 91.91, "gamma": 113.22}, "sites": [["Dy", "1a", 0, 0, 0], ["Cu", "1f", 0.5, 0, 0.5], ["W", "2i", 0.2436, 0.4797, 0.6715], ["O", "2i", 0.0061, 0.2544, 0.7868], ["O", "2i", 0.0327, 0.6936, 0.6687], ["O", "2i", 0.4563, 0.2954, 0.5238], ["O", "2i", 0.4907, 0.2661, 0.0711]], "relaxed_in": "r²SCAN", "starting_structure": "a calculated one from the Materials Project"}, "values": {"static_permittivity": 17.6, "electronic_permittivity": 5.1, "ionic_permittivity": 12.5, "refractive_index": 2.26, "principal_refractive_indices": [2.056, 2.296, 2.407], "birefringence": 0.351, "reflectance_below_the_gap": 0.149, "electronic_polarisability_Å3_per_formula_unit": 21.2, "static_permittivity_tensor": [[21.5, 3.3, 1.7], [3.3, 14.6, 2.6], [1.7, 2.6, 16.8]], "electronic_permittivity_tensor": [[5.57, -0.25, -0.06], [-0.25, 5.29, 0.46], [-0.06, 0.46, 4.43]], "born_charges_e": [{"site": "Dy", "mean": 4.89, "tensor": [[4.04, 0.72, -0.84], [0.37, 5.66, 0.31], [0.75, 0.63, 4.96]]}, {"site": "Cu", "mean": 0.75, "tensor": [[0.78, 0.69, 0.17], [0.33, 0.8, 0.14], [0.2, -0.12, 0.68]]}, {"site": "W", "mean": 5.81, "tensor": [[6.67, 0.16, 0.09], [-0.22, 5.34, 0.29], [-0.21, -0.07, 5.4]]}, {"site": "O1", "mean": -2.06, "tensor": [[-1.4, -1.0, 0.39], [-0.45, -3.2, 1.12], [0.16, 1.36, -1.59]]}, {"site": "O2", "mean": -2.55, "tensor": [[-3.17, 1.19, -0.5], [1.24, -1.94, -0.39], [-0.1, -0.33, -2.54]]}, {"site": "O3", "mean": -1.81, "tensor": [[-2.62, -0.1, 1.1], [0.11, -1.42, -0.03], [0.84, 0.17, -1.39]]}, {"site": "O4", "mean": -2.2, "tensor": [[-1.88, -0.96, -0.74], [-1.03, -2.01, -1.22], [-1.17, -1.38, -2.71]]}], "infrared_active_frequencies_cm-1": [44, 75, 98, 132, 138, 209, 216, 245, 269, 295, 327, 399, 421, 452, 570, 758, 792, 872], "permittivity_that_each_adds": [1.77, 1.89, 0.08, 1.9, 1.06, 0.5, 0.72, 0.38, 0.23, 1.07, 0.39, 0.09, 0.59, 0.35, 0.68, 0.23, 0.49, 0.08], "other_optical_frequencies_cm-1": [110, 140, 152, 225, 228, 255, 311, 345, 387, 478, 544, 669, 791, 801, 914], "highest_polar_longitudinal_frequency_cm-1": 916}, "ground_state": {"method": "r²SCAN", "program": "our DFT code", "energy_above_hull_meV_per_atom": 27, "magnetic_order_without_4f_moments": "none"}, "notes_on_the_results": {"notes": ["Of the 12.5 that the ions add to the mean permittivity, 1.90 comes from the vibration at 132 cm⁻¹ (kinetic energy 64% Dy, 15% O and 15% W), 1.89 from that at 75 cm⁻¹ (58% Dy, 20% O and 18% W) and 1.77 from that at 44 cm⁻¹ (87% Cu). The polar vibrations' mean frequency, weighted by what each adds and taken over inverse squares, is 92 cm⁻¹.", "The lowest optical vibration's kinetic energy is 87% Cu, and the highest one's 97% O.", "The structure's symmetry forbids piezoelectricity."]}, "run_times": {"this_property": ["Our DFT code, r²SCAN DFPT Γ-point phonons, permittivity and Born charges with their ground state (12 atoms, 120 k-points, 288-point k-mesh for the field's response in a reduced basis, 640-point k-mesh for the sum of the electric susceptibility): 29 min on 16 vCPUs (Intel Xeon)."]}}